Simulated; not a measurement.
{"formula": "Ta4NbW", "space_group": "P4/mmm", "property": "phonon-limited electrical resistivity", "method": {"name": "Harmonic phonons and their coupling to the electrons by linear response in PBEsol, with spin–orbit coupling, and then the Boltzmann equation, whose result our own script scales to the converged plasma energy", "program": "dft", "known_error": "In our tests on 16 heavy metals it gave 0.6 to 1.3 times the measured resistivities, and typically 0.85 times."}, "notes": ["Its metals are perfectly ordered here, and a real alloy of them may not be. The resistivity is the ordered model's. Scattering by disorder is left out, and can far outweigh the phonons', so the disordered alloy's may be many times higher.", "The mesh of phonons stands for a supercell 13 Å wide. The electrons' smearing of 0.4 eV, with which the phonons were calculated, can hide a weak charge-density wave. For the sums over the Fermi surface, the phonons and their coupling were interpolated onto a much denser mesh.", "The resistivity that is given without an axis is the inverse of the conductivity's mean over directions, the mean free path is a mean too, and the plasma energy a root mean square.", "In our tests on 19 superconductors, which were without spin–orbit coupling, λ in PBEsol missed the value inferred from experiment by a factor of 1.4 on average.", "It's in PBEsol since we don't run r²SCAN's linear response with spin–orbit coupling."], "caution": "Some of these results are doubtful; see the notes after them.", "values": {"resistivity_300K_microohm_cm": 15, "resistivity_by_axis_300K_microohm_cm": {"a": 13, "c": 23}, "resistivity_rise_300K_percent_per_K": 0.36, "resistivity_77K_microohm_cm": 2.5, "resistivity_of_8nm_wire_along_best_of_three_axes_300K_microohm_cm": 19, "current_weighted_mean_free_path_300K_nm": 4.5, "drude_lifetime_300K_fs": 6.6, "electronic_thermal_conductivity_by_wiedemann_franz_300K_W_per_m_K": 49, "plasma_energy_eV": 7.1, "plasma_energy_by_axis_eV": {"a": 7.7, "c": 5.6}, "root_mean_square_fermi_speed_1e6_m_per_s": 0.55, "states_of_both_spins_at_fermi_level_per_eV_per_atom": 1.08, "electron_phonon_coupling_lambda": 0.68, "transport_electron_phonon_coupling": 0.64, "phonon_energy_below_which_half_of_the_transport_coupling_lies_meV": 15, "phonon_energy_below_which_half_of_the_resistivity_at_77K_lies_meV": 14}, "structure": {"cell": {"a": 3.268, "c": 9.896}, "sites": [["Ta", "2g", 0, 0, 0.3411], ["Ta", "2h", 0.5, 0.5, 0.1662], ["Nb", "1a", 0, 0, 0], ["W", "1d", 0.5, 0.5, 0.5]], "relaxed_in": "r²SCAN", "starting_structure": "a calculated one from the Alexandria database"}, "ground_state": {"method": "r²SCAN", "program": "dft", "energy_above_hull_meV_per_atom": 11, "magnetic_order": "none"}, "notes_on_the_results": {"notes": ["The values aren't for the structure given, but for the one to which it relaxes again in PBEsol without spin–orbit coupling, where its volume is 2.1% smaller.", "In μΩ cm, the resistivity is 1207 times the transport coupling, λ_tr, over the square of the plasma energy in eV, times 0.97 for how fully 300 K excites the phonons, and times 0.99 for the rest: the current favours the states that scatter least, and the bands change within kT of the Fermi level. The rise with temperature and the value at 77 K are by Ziman's formula, which at 77 K lay 10 to 80% above the full Boltzmann equation in our tests.", "The wire is a square one along a, the best of three directions at right angles, whose walls scatter every electron diffusely. Wires in other directions may differ: in our two tests on cubic metals, they gave up to 7% more in NiAl, and about twice as much in ReO₃.", "The mean free path isn't scaled to the converged plasma energy, and its convergence with the mesh for the Fermi surface wasn't checked. With an eighth of the points on the mesh for the Fermi surface, the resistivity comes out within 1%, and the wire's differs by under 1%. The full mesh's density of states is within 3% of the converged one. The phonons' own mesh wasn't refined. At q = (0, 0, 0.5), q = (0.5, 0, 0.5) and q = (0.5, 0.5, 0.5) in the reciprocal axes of the cell that is given, where a distortion would double the primitive cell, the phonons are merely interpolated, so an instability there could be missed."]}, "run_times": {"this_property": ["PBEsol single point, 2 runs (6 atoms): 5 s (100 k-points) and 12 s (864 k-points) on 4 vCPUs (Intel Xeon).", "PBEsol relaxation (6 atoms, 384 k-points, 5 steps): 12 s on 4 vCPUs (Intel Xeon).", "PBEsol+SOC DFPT electron–phonon coupling with its ground state, Boltzmann resistivity and Eliashberg equations (6 atoms, 432 k-points, 16-point q-mesh, 8,192-point fine k- and q-mesh): 66 min on 60 vCPUs (Intel Xeon).", "Together these used 67 vCPU-hours."]}}